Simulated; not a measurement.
{"formula": "Si3N4", "space_group": "P6_3/m", "property": "point defect", "of": {"defect": "Br on N's site", "site": ["N", "2c", "1/3", "2/3", 0.25]}, "method": {"name": "r²SCAN supercell at one k-point, searched from several starting structures in PBEsol, relaxed in VASP, given its energies by single points in our DFT code, corrected for its size, and set against HSE06's band edges, with VASP's changes of energy in a larger supercell of 168 atoms", "program": "VASP 6.6.1 for the supercells' structures, with our DFT code for their energies, our DFT code for the band edges and the permittivity, and pydefect 0.10.1 for the correction", "known_error": "This sort of defect wasn't checked systematically, but donors' levels deeper than 0.1 eV were 0.4 eV from measured ones on average, and anion vacancies' 0.6 eV; formation energies were 0.5 eV off for Schottky and Frenkel pairs, nearly all in halides, and a like calculation of neutral oxygen vacancies was 0.8 eV off; those tests had no larger supercell. All those tests but the oxygen vacancies' had VASP's energies for the supercells, and not our DFT code's. The cells weren't relaxed again in our DFT code, which would usually change the energies only slightly. A capture's relaxation and emission peak are more sensitive to that."}, "notes": ["Only the nearest neighbours are listed, so longer bonds may be left out. An element's sites are numbered in the order in which the structure lists them. HSE06 often makes so wide a gap too narrow, by a few tenths of an eV or, in the widest, by over 2 eV, so levels may lie further from one edge or both than is given, and one just inside the true gap may be missed. The edges' error also passes into the formation energies of charged states, and of those with a shallow or localised carrier.", "The remaining notes are on the crystal's structure and ground state.", "The gap in r²SCAN is typically 20 to 30% too narrow, by our tests."], "caution": "Some of these results are doubtful; see the notes after them.", "structure": {"cell": {"a": 7.606, "c": 2.906}, "sites": [["Si", "6h", 0.1755, 0.4061, 0.25], ["N", "2c", "1/3", "2/3", 0.25], ["N", "6h", 0.3303, 0.2991, 0.25]], "relaxed_in": "r²SCAN", "starting_structure": "a measured one from the Crystallography Open Database"}, "values": {"host_band_gap_eV": 5.77, "stable_charges": [2, 1, 0], "further_charges_may_be_stable": true, "transition_levels": [{"charges": "+2/+1", "above_valence_band_eV": 2.4, "below_conduction_band_eV": 3.37}, {"charges": "+1/0", "above_valence_band_eV": 3.16, "below_conduction_band_eV": 2.61}], "formation_energy_with_fermi_level_at_valence_band_top_eV": {"+2": 1.15, "+1": 3.55, "0": 6.71}, "formation_energy_with_fermi_level_in_mid_gap_eV": 6.44, "growth_for_these_energies": {"favours_the_defect": "most", "chemical_potentials_from_elements_at_0_K_eV": {"Br": -1.15, "N": -2.25}, "in_equilibrium_with": ["elemental Si", "solid SiBr₄ from the Materials Project"]}, "unpaired_electrons": {"+2": 0, "+1": 1, "0": 0}, "capture_of_a_carrier": {"charge_before": 0, "captures": "hole", "zero_phonon_line_eV": 3.16, "relaxation_energy_eV": 1.07, "mean_phonon_energy_meV": 74, "huang_rhys_factor": null, "classical_barrier_to_nonradiative_capture_eV": 1.02, "emission_peak_if_radiative_eV": 2.09, "emission_width_at_300_K_eV": 0.7}}, "ground_state": {"method": "r²SCAN", "program": "our DFT code", "energy_above_hull_meV_per_atom": 0, "magnetic_order": "none"}, "notes_on_the_results": {"notes": ["Charges from +2 to 0 were calculated, in a supercell of 84 atoms whose images lie 9.6 Å apart. There, at one mean-value k-point, away from Γ, VASP relaxed 39 defect structures with PBEsol, and then, with r²SCAN, the best at each charge that the defect held. A relaxation stops, often at its first step in the second functional, once it is predicted to gain under 4 meV more in the first or 8 meV in the second, and that gain is counted. One that runs out of steps may have up to 50 meV left. The size correction (after Kumagai and Oba) uses a static permittivity of 7.7. Each of two sites of N had its own search through the charges. The numbers here are for the site N1, on which the defect costs least in r²SCAN, to within 0.05 eV, at a charge of 0.", "Aligned by the mean electrostatic potential, HSE06's valence-band top lies 0.68 eV below r²SCAN's, and its conduction-band bottom 0.11 eV above r²SCAN's, whose gap is 4.98 eV with the supercell's settings. Unless it is said below, a deep level stays put while those edges move, so its depth changes by that edge's shift.", "The formation energies and levels are from single points in our DFT code with r²SCAN, at the same k-point, on the structures that VASP relaxed: the perfect cell's and the defect's at charges of +2, +1 and 0. The elements' energies are our DFT code's too, as the chemical potentials are. The structures, the spins, the orbitals that decide which states count, the changes in the larger supercell and the relaxation that follows a capture are VASP's. So are r²SCAN's own gap and band edges above, and the energy by which the perfect crystal traps a carrier, which therefore compares only roughly with the energies here. Any other structure's energy is VASP's, plus the two codes' difference at the nearest of those charges.", "With r²SCAN, VASP also relaxed the states that are stable or nearly so in a larger supercell, of 168 atoms whose images lie 13.2 Å apart, and corrected them likewise. That changed their energies by +0.06 eV at +2, +0.06 eV at +1 and +0.05 eV at 0. The results include those changes, while the structures, the relaxation that follows a capture and any other state's energy are the first cell's. Counting from the valence-band top, the first cell alone gave (+2/+1) at 2.40 eV; (+1/0) at 3.17 eV.", "At a charge of +2, it has 3 Si at 2.30 Å, where N had 3 Si at 1.73 Å. At a charge of +1, with one unpaired electron and 54% of the atoms' spin on one Si, it has 2 Si at 2.22 Å, where N had 3 Si at 1.73 Å (of which 1 Si is now 2.93 Å away), and one Si atom has moved 1.4 Å away from the defect's site. At a charge of 0, it has 2 Si at 2.24 Å and 1 N at 2.70 Å, where N had 3 Si at 1.73 Å and 1 N at 2.78 Å (of which 1 Si is now 3.11 Å away), and one Si atom has moved 1.6 Å away from the defect's site.", "At a charge of 0 the defect can capture a hole from the valence-band top, which frees 3.16 eV. The atoms then move, and give 1.07 eV to phonons, so the emission peaks at 2.09 eV. Of that relaxation, 0.17 eV is the correction for the cell's size, mostly for the ions' polarisation beyond it. The motion and its forces are only those within the cell. By the forces that set off that motion, the phonons' mean energy is 74 meV, and so the Huang–Rhys factor is 14. That makes the band 0.66 eV wide at half its height in the cold, and 0.70 eV at 300 K. The two states' parabolas cross 1.0 eV up, which is the classical barrier to capture without light. Any error in HSE06's gap passes into these energies. Stiff modes rule the phonons' mean energy, and far softer ones may rule the atoms' motion, so that Huang–Rhys factor can't be trusted. The hole is taken from its band's edge, though by this method it first traps itself in this crystal, by 0.16 eV, which would lower the zero-phonon line by as much. In our tests in GaN, this method's emission peaks were 0.15 to 0.9 eV too low.", "No run was made at a negative charge, since the search stops where PBEsol shows no level of the defect's own for more electrons, so such a state isn't ruled out.", "The levels on the other site are only for information, and are from r²SCAN's energies in the first supercell, counted from HSE06's valence-band top. On N2 it costs 0.36 eV more in mid-gap, and has (+2/0) at 2.78 eV; (0/−1) at 3.16 eV; (−1/−2) at 3.80 eV; (−2/−3) at 5.23 eV; (−3/−4) at 5.67 eV.", "Br₂ and N₂ are taken as no richer than at 1000 K and 1 bar, and all else is at 0 K. The supercell's shape and volume were held, and the strain around this Br reaches its images, so the formation energies may be too high or too low.", "The functionals r²SCAN, HSE06 and DD-RSH-CAM agree that this defect can turn positive (a donor level), and that it is stable at a charge of +2, +1 and 0. A level counts here however deep it is, and needn't dope the crystal. Further charges may be stable in each. Of the levels that can be compared, (+2/+1) differs most: r²SCAN, HSE06 and DD-RSH-CAM put it 42%, 42% and 46% of the way up their gaps, and differ by 4% of the gap. These results aren't independent: each hybrid starts from r²SCAN's structures and spins and tries no other charge, and r²SCAN takes HSE06's band edges. The programs differ too, since r²SCAN's energies are our DFT code's and a hybrid's are VASP's, which can account for part of any disagreement. In r²SCAN, the two programs put this defect's levels up to 0.02 eV apart, or 0.3% of the gap."]}, "run_times": {"this_property": ["Our DFT code, r²SCAN single point, 5 runs: from 5 s (14 atoms, 72 k-points) to 41 s (84 atoms, 1 k-point, spin-polarised, charged cell) on 4 vCPUs, summing to 94 s.", "Our DFT code, HSE06 single point with band energies (14 atoms, 63 k-points, bands at 6 k-points): 34 s on 16 vCPUs (AMD EPYC).", "Our DFT code, r²SCAN single point with band energies (14 atoms, 160 k-points, bands at 4 k-points): 6 s on 4 vCPUs (AMD EPYC).", "Our DFT code, r²SCAN DFPT Γ-point phonons, permittivity and Born charges with their ground state (14 atoms, 72 k-points, further k-points of its own for the field's response): 18 s on 16 vCPUs (AMD EPYC).", "pydefect, finite-size charge corrections, 42 runs: 2 to 4 s each on 4 vCPUs (AMD EPYC), summing to 2.0 min.", "Its runs, timed or not, include those on the perfect crystal, and any on an element, but not those behind its hull of competing phases."]}}